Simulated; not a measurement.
{"formula": "Ba2AgOsO6", "space_group": "I4/m", "property": "relaxed structure and formation energy", "method": {"name": "r²SCAN", "program": "dft", "known_error": "On oxides and halides in our tests, it missed measured formation enthalpies by 0.07 eV per atom and volumes by 1% on average. Its competing phases and elements may have used any of our builds. Put on one zero, their energies agreed within 0.13 meV per atom in nine of ten, but about one magnetic run in fifty ended in another state."}, "notes": ["A learned potential took the relaxation's first steps, and DFT finished it. No distortion of lower symmetry was looked for, except any that an order of spins or orbitals brings, so the crystal may be unstable against one.", "The values with spin–orbit coupling rest on a further run, with no atom moved and the spins started along c. All the others leave it out.", "The hull is built from a list of measured and predicted phases of these elements, in the same method. Most of those were relaxed by a learned potential and then loosely by DFT, which in a few left the potential's cell as it was.", "In our tests the cohesive energies of 22 transition metals missed by 0.4 eV per atom on average, and a compound carries its elements' errors in proportion.", "A label such as O1 counts that element's sites, in the structure's order.", "The formation energy is relative to fcc Ag, bcc Ba, hcp Os and O₂ molecules.", "Our list of phases has no other structure of this formula, so none was compared.", "Its gap is called direct or indirect in the zone of the magnetic cell, which is twice as large as the crystal's primitive cell and folds its bands.", "The magnetic orders were compared without spin–orbit coupling, which is strong on Os, and can change which is lowest.", "r²SCAN can choose the wrong magnetic order, or give one to a crystal that really has none."], "caution": "Some of these results are doubtful; see the notes after them.", "structure": {"cell": {"a": 5.834, "c": 8.732}, "sites": [["Ag", "2a", 0, 0, 0], ["Ba", "4d", 0, 0.5, 0.25], ["Os", "2b", 0, 0, 0.5], ["O", "4e", 0, 0, 0.2805], ["O", "8h", 0.2251, 0.3325, 0]], "relaxed_in": "r²SCAN", "before_relaxation": {"source": "a calculated one, made by putting other elements into a structure from the Materials Project or the Crystallography Open Database and relaxing it with the learned potential PET-OMat", "space_group": "I4/m", "cell": {"a": 5.877, "c": 8.917}, "sites": [["Ag", "2a", 0, 0, 0], ["Ba", "4d", 0, 0.5, 0.25], ["Os", "2b", 0, 0, 0.5], ["O", "4e", 0, 0, 0.2825], ["O", "8h", 0.2205, 0.3344, 0]]}}, "values": {"formation_energy_eV_per_atom": -1.871, "energy_above_hull_meV_per_atom": 40, "cohesive_energy_eV_per_atom": 5.08, "band_gap_eV": 0.15, "gap_is_direct": false, "least_direct_gap_eV": 0.25, "density_g_per_cm3": 7.47, "volume_Å3_per_atom": 14.86, "magnetic_order": "antiferromagnetic", "kind_of_order_is_decided_in_this_method": true, "net_moment_μB_per_formula_unit": 0.0, "formation_energy_with_spin_orbit_eV_per_atom": -1.875, "band_gap_with_spin_orbit_eV": 0.13, "dimensions_of_bonding": 3, "is_polar": false, "nearest_neighbours_Å": {"Os–O": 1.88, "Ag–O": 2.34, "Ba–O": 2.73}, "neighbours": {"Ag": "6 O (4 at 2.34 and 2 at 2.45 Å) [AgO₆ octahedron]", "Ba": "12 O (4 at 2.73, 4 at 2.93 and 4 at 3.33 Å) [distorted BaO₁₂ cuboctahedron]", "Os": "6 O (4 at 1.88 and 2 at 1.92 Å) [OsO₆ octahedron]", "O1": "1 Os at 1.92 Å, 1 Ag at 2.45 Å (Os–O–Ag 180°) and 4 Ba at 2.93 Å", "O2": "1 Os at 1.88 Å, 1 Ag at 2.34 Å (Os–O–Ag 155°) and 4 Ba (2 at 2.73 and 2 at 3.33 Å)"}, "shortest_distances_of_other_pairs_Å": {"Ag–Ba": 3.64, "Ba–Os": 3.64}, "lowest_mixture_of_other_formulas": [{"formula": "Ba2OsO6", "space_group": "P-3m1", "share_of_atoms": 0.9, "formation_energy_eV_per_atom": -2.123, "structure_is_from": "our own calculations"}, {"formula": "Ag", "share_of_atoms": 0.1}], "energy_above_that_mixture_meV_per_atom": 40}, "notes_on_the_results": {"notes": ["Through its 6 O, Ag shares faces with 8 Ba, and corners with 6 Os. Through its 12 O, Ba shares faces with 4 Ag, 6 Ba and 4 Os, and corners with 12 Ba. Through its 6 O, Os shares faces with 8 Ba, and corners with 6 Ag.", "In its magnetic order, a distortion strains the crystal by up to 1.0% and shifts atoms by up to 0.02 Å, which is averaged out in the structure that is given. Before that averaging, Os has 6 O (2 at 1.86, 2 at 1.90 and 2 at 1.92 Å).", "Spin–orbit coupling changes the gap by at most a third, and on average narrows the direct gaps by under a third of the least one, so the bands are taken not to be inverted by it.", "Without a U, the gap in r²SCAN of a compound with moments on an open d shell can be several times too narrow."]}, "run_times": {"relaxation_and_ground_state": ["r²SCAN single point, 10 runs (10 atoms): from 5 s (6×6×6 k-mesh, light settings) to 19 s (5×5×5 k-mesh, spin-polarised, light settings) on 4 vCPUs, summing to 1.9 min.", "r²SCAN single point, 8 runs (spin-polarised): from 5 s (20 atoms, 100 k-points, light settings) to 31 s (20 atoms, 288 k-points) on 16 vCPUs, summing to 2.0 min.", "r²SCAN relaxation, 2 runs (spin-polarised): 12 s (10 atoms, 245 k-points, 6 steps) and 20 s (20 atoms, 72 k-points, 8 steps) on 16 vCPUs (Intel Xeon).", "r²SCAN single point with band energies, 4 runs (20 atoms, spin-polarised): from 11 s (36 k-points, bands at 12 k-points) to 61 s (288 k-points, bands at 149 k-points) on 16 vCPUs (Intel Xeon), summing to 2.2 min.", "r²SCAN+SOC single point with band energies, 2 runs (20 atoms, 36 k-points): 38 s (bands at 12 k-points) and 49 s (with a search for the band edges over many further k-points) on 16 vCPUs (Intel Xeon).", "Together these used 1.8 vCPU-hours."]}}